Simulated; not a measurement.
{"formula": "CrPS4", "space_group": "C2/m", "property": "Bader charges", "method": {"name": "r²SCAN+rVV10, with Bader's analysis of the density", "program": "our DFT code", "known_error": "In our tests on over 100 crystals, our DFT code's and VASP's mean charges of an element differed by 0.01 e in the median, and by about 0.3 e at most, in perchlorates, where our DFT code's match a calculation with all the electrons."}, "notes": ["Sites are numbered by element in the order of the structure's list, and are given only where an element's atoms differ by 0.05 e or more.", "A Bader charge is not an oxidation state: in a salt it's usually smaller, and in an alloy it also counts how the atoms share the space.", "Our own script averages the atoms' charges, and gives any maximum of the density on a bond between two like atoms of a non-metal or metalloid to those atoms.", "The remaining notes are on the crystal's structure and ground state.", "Without a U, the gap in r²SCAN+rVV10 of a compound with moments on an open d shell can be several times too narrow.", "r²SCAN+rVV10 can choose the wrong magnetic order, or give one to a crystal that really has none."], "structure": {"cell": {"a": 10.878, "b": 7.267, "c": 6.15, "beta": 92.06}, "sites": [["Cr", "4g", 0, 0.2453, 0], ["P", "4i", 0.2024, 0, 0.8359], ["S", "4i", 0.1294, 0, 0.1457], ["S", "4i", 0.3935, 0, 0.8097], ["S", "8j", 0.1343, 0.2335, 0.7013]], "relaxed_in": "r²SCAN+rVV10", "starting_structure": "a measured one from the Crystallography Open Database"}, "values": {"mean_charges_e": {"Cr": 1.4, "P": 1.54, "S": -0.73}, "charges_of_unlike_sites_e": {"S1": -0.68, "S2": -0.77, "S3": -0.75}, "mean_basin_volumes_Å3": {"Cr": 9.8, "P": 10.2, "S": 25.4}}, "ground_state": {"method": "r²SCAN+rVV10", "program": "our DFT code", "energy_above_hull_meV_per_atom": 0, "magnetic_order": "antiferromagnetic"}, "notes_on_the_results": {"notes": ["The remaining notes are on the crystal's structure and ground state.", "The crystal's relaxation began in space group C2 with 12 atoms in the primitive cell, and ended within 0.03 Å of the higher symmetry of space group C2/m."]}, "run_times": {"this_property": ["Our DFT code, r²SCAN+rVV10 single point with Bader charges (24 atoms, 96 k-points, spin-polarised): 32 s on 16 vCPUs (AMD EPYC)."]}}